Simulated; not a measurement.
{"formula": "Au2S", "space_group": "Pn-3m", "property": "Bader charges", "method": {"name": "r²SCAN, with Bader's analysis of the density", "program": "our DFT code", "known_error": "In our tests on over 100 crystals, our DFT code's and VASP's mean charges of an element differed by 0.01 e in the median, and by about 0.3 e at most, in perchlorates, where our DFT code's match a calculation with all the electrons."}, "notes": ["A Bader charge is not an oxidation state: in a salt it's usually smaller, and in an alloy it also counts how the atoms share the space.", "Our own script averages the atoms' charges, and gives any maximum of the density on a bond between two like atoms of a non-metal or metalloid to those atoms.", "The values leave out spin–orbit coupling.", "The remaining notes are on the crystal's structure and ground state.", "The gap in r²SCAN is typically 20 to 30% too narrow, by our tests.", "With spin–orbit coupling a gap in r²SCAN is usually too narrow, so it needn't be nearer the real one than the gap without."], "caution": "The crystal's structure or ground state is in some doubt; see the notes after the results.", "structure": {"origin_choice": 2, "cell": {"a": 5.279}, "sites": [["Au", "4b", 0, 0, 0], ["S", "2a", 0.25, 0.25, 0.25]], "relaxed_in": "r²SCAN", "starting_structure": "a measured one from the Crystallography Open Database"}, "values": {"mean_charges_e": {"Au": 0.16, "S": -0.32}, "mean_basin_volumes_Å3": {"Au": 27.5, "S": 18.5}}, "ground_state": {"method": "r²SCAN", "program": "our DFT code", "energy_above_hull_meV_per_atom": 0, "magnetic_order": "none"}, "notes_on_the_results": {"notes": ["The remaining notes are on the crystal's structure and ground state.", "Its volume ends 16% larger than in the measured structure from which it began, which is beyond the usual error."]}, "run_times": {"this_property": ["Our DFT code, r²SCAN single point with Bader charges (6 atoms, 256 k-points): 3 s on 4 vCPUs (AMD EPYC)."]}}